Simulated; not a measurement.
{"formula": "ScAg2Ga", "space_group": "P6_3/mmc", "property": "optical response and colour of a metal", "method": {"name": "r²SCAN", "program": "dft", "known_error": "In our tests on 21 metals, its reflectance near 633 nm missed the measured one by 4 percentage points in the median, but by 19 to 28 in copper, TiN and AuAl₂, and in an earlier test by 38 in VN."}, "notes": ["The spectrum is that of independent particles, without local fields or spin–orbit coupling. The free electrons' damping isn't calculated, but taken as 0.1 eV. The transitions between bands are smeared by 0.1 eV, and their lifetimes, which would smooth peaks and dips, are left out.", "A reflectance is a flat surface's at normal incidence, and the colour is that of its mirror reflection in daylight. They and ε are means over polarisations. The film is free-standing and has that mean ε, and the sunlight is AM1.5G. The sphere is far smaller than the wavelength, and a value for a range is a mean over photon energy. The dip is the lowest clear local minimum from 390 to 750 nm, and its place is only rough.", "r²SCAN puts the filled d bands of Ag too high, so any transitions from them begin too low, in a true metal by some tenths of an eV.", "The lowest plasmon is taken as the first energy at which ε₁ rises through zero with an ε₂ under 2, or under 5 if that zero is sharp. The strongest peak of energy loss can lie far higher. Over 8 eV ε₁ often grazes zero, so the plasmon can be many eV wide, and another zero could have counted. Its energy hasn't been tested against measurement."], "structure": {"cell": {"a": 4.455, "c": 8.627}, "sites": [["Sc", "2c", "1/3", "2/3", 0.25], ["Ag", "4f", "1/3", "2/3", 0.588], ["Ga", "2a", 0, 0, 0]], "relaxed_in": "r²SCAN", "starting_structure": "a guess, made by putting other elements into a known structure and scaling its cell"}, "values": {"unscreened_plasma_energy_of_free_electrons_eV": 4.33, "least_unscreened_plasma_energy_over_polarisations_eV": 3.14, "polarisation_of_plasmon_and_onset": "across c", "lowest_plasmon_eV": 11.97, "interband_onset_eV": null, "reflectance_percent": {"450 nm": 52, "550 nm": 51, "633 nm": 50, "650 nm": 50}, "permittivity_at_633_nm": {"ε1": 3.5, "ε2": 19}, "dip_in_reflectance": {"wavelength_nm": 400, "reflectance_percent": 48}, "interband_ε2": {"0.5 eV": 58, "0.75 eV": 40, "1 eV": 23, "1.25 eV": 15, "1.5 eV": 12, "2 eV": 19, "3 eV": 12, "5 eV": 6.5}, "colour_CIELAB": {"L*": 77, "a*": 0, "b*": 0, "C*": 0}, "sunlight_absorbed_by_an_opaque_piece_percent": 43, "daylight_through_a_10_nm_film_percent": 24, "width_of_hyperbolic_range_eV": 0.0, "absorption_of_a_small_sphere_in_water_um2_per_um3": {"400 to 700 nm": 16, "700 to 1350 nm": 7.7}, "mean_interband_ε2_from_800_to_2500_nm": 29}, "ground_state": {"method": "r²SCAN", "program": "dft", "energy_above_hull_meV_per_atom": 110, "magnetic_order": "none"}, "notes_on_the_results": {"notes": ["The free electrons' plasma energy is 4.33 eV (4.8 across c and 3.1 along c). The plasmon is given for light polarised across c, where the crystal conducts best. That polarisation's ε₁ first rises through zero at 1.52 eV, but with an ε₂ of 9.3 that is too damped to count as a plasmon. The lowest zero that is sharp, or has little loss, is the plasmon at 11.97 eV.", "Up to 8 eV, the mean ε₂ of the transitions between bands has a local peak of 19 at 2.0 eV. For light polarised across c, the ε₂ of the transitions between bands is already over 1 at 0.3 eV, the lowest energy that is looked at, so no onset is given. A clear window, in which it stays under 1 just above the plasmon, is looked for only where the plasmon lies under 5 eV.", "Between 0.5 and 5 eV, a small sphere of it in water absorbs with its most prominent peak at 3.83 eV, where its cross-section for each volume is 56 μm² per μm³ and ε is −2.5 + 4.3i for the polarisation that absorbs most. By 5 eV that cross-section has risen further, to 68. The sphere's plasmon needs ε₁ near −3.5 and a small ε₂.", "From 4.36 eV to 5.88 eV, ε₁ is negative for one polarisation and positive for another, and that is the widest of several such stretches. But to count as hyperbolic it has to be larger in size than ε₂ in both, and no such range is 0.05 eV wide. Within that stretch it comes nearest at 4.96 eV, where ε is −3.7 + 7.1i across c and 1.9 + 5.3i along c.", "The remaining notes are on the crystal's structure and ground state.", "Another structure of this formula, one built by analogy with a form of ScAg₂Al, in space group Fm-3m, lies 40 meV per atom below the crystal."]}, "run_times": {"this_property": ["r²SCAN single point with independent-particle optics (8 atoms, 500 k-points, 118 bands, k·p interpolation between the k-points): 64 s on 4 vCPUs (Intel Xeon)."]}}